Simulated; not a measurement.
{"material": "amorphous Al₆₈Hf₃₂ oxide", "nominal_atomic_percent": {"Al": 25.56, "Hf": 12.03, "O": 62.41}, "how_its_cells_were_made": "The learned potential PET-MAD-S 1.6 cooled 6 melts of about 100 atoms (starting temperature 3800 to 4400 K) at 83 to 98 K/ps, with its pressure corrected to DFT's, to 45% of their starting temperature, and then to 300 K in a few ps. VASP, in r²SCAN+rVV10 without spin, then relaxed each glass's atoms and volume at 0 K. Springs kept the hot anions from pairing. So fast a quench leaves more disorder than a real glass has, and the composition may really crystallise or unmix.", "cell": "Number 1 of 6. One cell's values scatter about the glass's.", "atoms_in_the_cell": {"Al": 26, "Hf": 12, "O": 63}, "structure": {"method": "A learned potential's quench, last relaxed in r²SCAN+rVV10 by our DFT code.", "cubic_cell_side_angstrom": 10.527, "positions_angstrom": {"Al": [[6.77, 9.47, 8.67], [1.07, 0.77, 8.94], [2.9, 7.22, 4.38], [8.28, 1.8, 1.52], [2.18, 1.44, 2.96], [3.71, 9.49, 2.85], [3.33, 4.23, 2.65], [8.66, 2.74, 4.32], [0.36, 6.57, 0.42], [6.92, 6.77, 7.59], [1.43, 5.02, 8.21], [9.62, 7.1, 3.1], [6.59, 7.04, 0.12], [0.19, 1.49, 6.26], [5.26, 1.65, 2.18], [10.12, 3.36, 10.09], [7.63, 0.53, 5.97], [3.67, 7.54, 7.47], [3.35, 7.02, 1.32], [9.42, 6.22, 8.43], [5.82, 3.89, 0.62], [8.36, 4.6, 1.74], [1.6, 9.63, 0.78], [4.05, 0.02, 9.07], [3.08, 2.73, 7.41], [8.65, 1.16, 8.84]], "Hf": [[9.28, 9.22, 0.09], [2.61, 10.05, 5.93], [5.63, 3.41, 4.96], [7.43, 5.88, 4.67], [5.67, 8.98, 5.37], [10.41, 7.57, 6.01], [7.07, 3.58, 8.03], [10.21, 10.42, 3.62], [3.05, 2.51, 10.46], [4.01, 5.56, 9.5], [0.8, 4.64, 5.24], [7.12, 9.27, 2.6]], "O": [[5.03, 6.46, 7.95], [9.76, 5.95, 1.75], [1.71, 3.81, 6.87], [7.04, 3.1, 1.57], [6.61, 9.8, 6.93], [8.67, 3.02, 9.12], [7.33, 9.83, 4.56], [7.48, 1.6, 7.5], [7.15, 4.35, 6.16], [4.8, 6.97, 0.27], [2.55, 6.43, 8.22], [8.21, 4.25, 3.53], [0.14, 4.99, 9.55], [10.03, 3.0, 5.44], [3.09, 8.77, 1.38], [2.8, 3.98, 9.01], [9.71, 5.99, 4.62], [1.92, 1.17, 7.13], [4.92, 2.19, 0.57], [7.83, 5.42, 8.41], [3.88, 1.73, 8.62], [4.43, 0.02, 5.38], [9.44, 0.44, 5.53], [4.1, 4.52, 0.95], [8.44, 9.88, 8.85], [2.67, 0.34, 10.23], [1.08, 8.98, 6.62], [0.44, 8.22, 1.23], [5.61, 4.15, 9.36], [5.58, 10.16, 9.66], [2.35, 2.8, 1.85], [7.02, 5.45, 0.81], [2.53, 8.95, 4.03], [0.52, 9.9, 9.87], [9.45, 3.34, 1.14], [3.89, 7.8, 5.75], [6.83, 7.75, 9.03], [3.8, 0.67, 2.68], [6.7, 0.65, 2.13], [1.15, 0.22, 2.15], [1.41, 0.96, 4.61], [9.18, 1.61, 3.08], [3.55, 9.3, 7.84], [9.71, 7.32, 9.76], [7.43, 8.39, 0.82], [4.46, 3.24, 6.47], [7.14, 1.99, 4.92], [2.15, 6.26, 0.3], [7.85, 7.31, 3.29], [3.29, 6.25, 2.92], [4.66, 3.01, 3.22], [6.53, 7.19, 5.92], [2.15, 4.07, 4.0], [0.13, 5.77, 7.18], [1.59, 6.53, 5.25], [1.0, 2.31, 9.86], [9.07, 9.71, 2.14], [5.66, 5.23, 4.17], [10.21, 8.44, 4.14], [5.23, 8.72, 3.27], [8.75, 7.37, 7.12], [10.18, 1.2, 7.94], [8.8, 0.88, 0.12]]}}, "density": {"method": "The volume that VASP's r²SCAN+rVV10 gave after the learned potential's quench.", "known_error": "It was 4% from the measured density (root mean square) in 45 oxide glasses and dense films.", "g_per_cm3": 5.48}, "thermal_conductivity": {"method": "Calculated by the harmonic theory of Allen and Feldman, in r²SCAN+rVV10 without spin, by our plane-wave PAW DFT code. That relaxed the cell's atoms again at its volume, to 0.003 eV/Å, and found its force constants by perturbation theory, at 500 eV and Γ. They were interpolated to 4×4×4 wavevectors, with the long-ranged forces of the Born charges. A mode's diffusivity sums its couplings to the others by the heat flux, and we gave that sum's delta function a Gaussian's standard deviation of 1.4 meV, which is four spacings of the lower half of the modes. The modes have Bose–Einstein statistics, and the structure is frozen at every temperature. Anharmonicity, the long free paths of sound waves, any electrons' heat and a film's interfaces are left out.", "known_error": "It usually reads low, and it failed its check on films. For about 55 bulk oxide glasses at room temperature, it gave a median 0.8 of the measured value, and 0.65 to 1.1 for eight in ten. About a quarter of those were measured as diffusivities, which we multiplied by our own heat capacities. For 19 oxide and nitride films the median was 0.8 too, but that range was 0.5 to 1.6, and it predicted the changes between one laboratory's films no better than assuming none. In–Zn and In–Ga–Zn oxides read 0.45 to 0.75, and no oxide of Hf or Zr could be checked. Other temperatures are nearly unchecked, and the cold values can be much lower still, as Si₃N₄'s was at 100 K.", "at_300_k_w_per_m_k": 0.973, "along_x_y_and_z_at_300_k_w_per_m_k": [0.955, 0.997, 0.965], "by_temperature_w_per_m_k": {"100 K": 0.394, "150 K": 0.598, "200 K": 0.76, "250 K": 0.882, "300 K": 0.973, "400 K": 1.09, "500 K": 1.16, "600 K": 1.2}}, "dielectric_response": {"method": "Perturbation theory in r²SCAN+rVV10 by our DFT code, on a shifted 2×2×2 mesh, with the ions' part from the harmonic modes at Γ. One soft mode can dominate that part in a cell.", "known_error": "These weren't themselves checked against measurements. In 356 oxide cells both constants were a median 2% above those of a method in VASP, whose static constant erred by about 25% against measured oxides. That one was 1.6 to 1.8 times too high for five of nine films with much La or Zr, and only 0.4 to 0.6 of the four highest measured constants, those of Nb₂O₅, SrTa₂O₆, LaLuO₃ and a bismuth borate.", "electronic_dielectric_constant": 3.32, "static_dielectric_constant": 12.2, "mean_born_charges_e": {"Al": 2.89, "Hf": 4.62, "O": -2.07}}, "run_times": ["r²SCAN+rVV10 relaxation, perturbation theory with a field and Allen–Feldman sums in our DFT code (101 atoms): 491 s on 16 vCPUs (AMD EPYC)."]}